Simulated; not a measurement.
{"material": "amorphous SiO₂/largely crystalline HfO₂ with an oxide layer of 75% Y and 25% Li", "family": "dipole layers between amorphous silica and largely crystalline hafnia", "design": {"dopant": "Li", "codopant": "Y", "share": 75}, "added_cations_1e14_per_cm2": {"Li": 1.81, "Y": 5.44}, "method": "Learned potentials made this structure. NEP89 quenched the two films, and PET-MAD relaxed them, and then, with every mass set to 25 u, melted the middle of the stack at 5000 K, held it at 3200 K for 4.5 ps, cooled it to 1400 K in 9 ps and then to 100 K, and relaxed it. r²SCAN at 500 eV (PAW, Γ point, dipole correction) then relaxed it for up to 12 steps, towards 0.12 eV/Å. Atoms tagged 0 stayed where the potentials put them, and those tagged 2 moved as one body. The undoped stacks' and crystalline oxides' values were calculated beforehand in the DFT code, with the same PAW files. A threshold shift is the vacuum step of a blank, which is the same stack with a layer of HfO₂, less this stack's.", "check_against_measurements": "This method missed its check: for six elements, differences between mean shifts were 0.32 V off, where 0.25 was allowed and predicting no change gives 0.44. That supports a large change's direction, and not its size. The other quantities are unchecked. No measured shift was compared for Li. Measured with Y alone, in other stacks: −0.14 V for 0.1 nm of its oxide, and −0.22 V for 0.7 nm (Zheng et al., IEEE Transactions on Electron Devices, 2022).", "limits": "There is no silicon channel, gate metal or fixed charge, and the layer was put at the interface by hand. The potentials have no explicit long-range electrostatics. PET-MAD's energies favour large dipoles more than r²SCAN's do, so it probably exaggerates differences between layers. The slab's free faces can set its gap. The melt's height is fixed by an assumed volume for each oxide, which the added thickness mostly repeats.", "note": "This is one small glass. Its step scatters from glass to glass by 0.6 to 1.2 V, depending on the layer, so only the mean of many is a prediction. A state's shares are as the DFT code divides it among the atoms, and another division would give other shares.", "zero_of_the_shifts": "The blank only adds HfO₂ to HfO₂, which should shift nothing, yet its vacuum step lies 0.26 ± 0.05 V from that of the stack with no layer, for an unknown cause. So the zero of these shifts is unsure by about that much, and those from the blank were mostly more negative than the measured ones.", "threshold_shift_of_all_cells_V": {"mean": -0.529, "standard_error": 0.073, "cells": 128, "mean_from_the_stack_with_no_layer": -0.265}, "r2SCAN": {"vacuum_step_hafnia_less_silica_eV": -1.664, "slab_gap_eV": 4.237, "highest_filled_state_shares": {"O": 0.95, "Si": 0.02, "Hf": 0.01, "Y": 0.02, "Li": 0.0}, "lowest_empty_state_shares": {"O": 0.39, "Si": 0.0, "Hf": 0.61, "Y": 0.0, "Li": 0.0}, "threshold_shift_V": -0.194, "largest_force_left_eV_per_angstrom": 0.056, "dopants": {"Li": {"effective_coordination_number": 3.33, "oxygen_bond_angstrom": 2.02, "share_of_its_oxygens_on_Si": 1.0, "share_of_its_oxygens_on_Hf": 0.0}, "Y": {"effective_coordination_number": 4.77, "oxygen_bond_angstrom": 2.24, "share_of_its_oxygens_on_Si": 0.5, "share_of_its_oxygens_on_Hf": 0.54}}, "Si_O_Si_bridges": 41, "oxygens_on_one_Si": 14, "O_O_bonds": 0}, "structure_from_the_learned_potentials": {"cell_angstrom": [10.5, 10.5, 29.0], "elements": "O O Si O Si O O O O O Si Si O O O O O O O Si O O Si O O O O O Si O O O O Si O Si O Si O O Si O O O Si O O O Si O Si Si Si Si Si O O O O O O O O O Si Si Si Si O Si O Si Hf O O O Hf Hf O O O O O O Hf Hf O O O O O O O O O O O O O O O Hf Hf O O Hf Hf O O Hf Hf O O O Hf O O Hf Hf Hf O Hf O O O O O Hf O O Hf Hf O Hf O O O O Hf Hf O O Hf Hf Y O O O O Y Y Y Li O Li Y O O O Y O O", "tags": "000100110111100000111011001101010000010101100100101111111100111110000000112212212121222121111221222222112111122221221122112121122211211112121112111111111111111111", "positions_angstrom": [[3.497, 2.172, 6.411], [4.709, 10.22, 8.738], [0.591, 2.062, 8.773], [7.584, 2.628, 9.542], [2.102, 1.363, 6.421], [1.678, 7.81, 5.314], [0.873, 1.942, 10.337], [2.24, 4.09, 15.413], [9.574, 1.588, 8.43], [8.827, 0.282, 10.517], [6.679, 3.946, 9.914], [9.051, 5.088, 11.471], [5.442, 3.526, 10.832], [1.025, 2.388, 5.756], [9.637, 4.157, 6.504], [4.038, 8.484, 5.966], [7.383, 0.137, 8.38], [5.687, 0.768, 6.571], [3.102, 9.92, 12.945], [3.839, 7.333, 9.954], [9.858, 6.214, 10.615], [10.448, 8.305, 9.046], [4.798, 1.037, 9.833], [7.593, 4.935, 10.844], [1.365, 6.654, 7.694], [8.922, 6.267, 8.125], [8.136, 8.108, 10.114], [2.242, 7.648, 9.961], [2.509, 8.99, 6.072], [7.236, 9.489, 12.132], [2.26, 10.498, 5.546], [3.671, 1.186, 11.043], [4.19, 7.248, 8.342], [8.236, 1.189, 9.248], [9.948, 6.637, 5.779], [6.011, 10.142, 7.713], [7.526, 5.428, 6.084], [3.702, 0.898, 12.696], [5.747, 3.474, 6.486], [5.056, 7.924, 13.307], [4.978, 2.168, 7.026], [8.821, 5.646, 13.01], [9.851, 3.713, 11.508], [4.911, 2.234, 8.669], [9.001, 5.64, 6.633], [2.834, 5.391, 17.939], [5.216, 6.1, 6.446], [1.629, 1.094, 7.97], [0.755, 2.89, 11.705], [0.963, 3.523, 8.133], [9.05, 4.837, 14.479], [9.32, 7.178, 9.41], [3.681, 8.4, 12.602], [2.651, 2.532, 15.244], [8.595, 9.287, 11.186], [4.288, 8.553, 11.006], [4.35, 6.053, 10.716], [1.973, 3.883, 11.864], [6.573, 4.87, 8.539], [2.074, 9.091, 7.624], [7.69, 1.383, 13.182], [6.163, 0.805, 10.735], [0.483, 1.682, 12.748], [2.433, 7.437, 12.909], [6.649, 0.547, 12.296], [6.244, 4.941, 6.932], [4.938, 7.596, 6.974], [1.471, 7.997, 8.619], [6.199, 8.6, 7.246], [1.042, 6.544, 6.095], [1.518, 5.007, 5.811], [0.704, 3.779, 6.531], [10.19, 9.156, 19.534], [5.964, 2.054, 19.106], [6.402, 6.52, 21.871], [9.902, 3.997, 21.682], [6.597, 3.846, 19.538], [8.152, 5.405, 22.164], [8.148, 9.284, 23.617], [9.299, 7.996, 18.22], [6.402, 3.996, 21.68], [8.2, 5.163, 19.991], [2.902, 6.519, 21.873], [8.091, 10.221, 19.773], [4.651, 5.406, 22.163], [1.15, 0.157, 22.149], [8.155, 6.845, 23.684], [4.908, 6.814, 16.328], [9.901, 1.276, 21.863], [3.054, 2.064, 13.639], [6.526, 1.985, 16.633], [10.376, 9.525, 14.586], [4.647, 4.878, 19.94], [4.649, 9.285, 23.621], [4.652, 6.844, 23.686], [1.118, 5.136, 20.113], [6.399, 9.248, 21.668], [4.65, 4.031, 23.632], [9.902, 6.522, 21.862], [4.649, 1.589, 23.678], [9.902, 9.251, 21.666], [6.402, 7.994, 23.254], [4.829, 6.295, 18.164], [4.632, 10.352, 20.085], [2.902, 9.246, 21.667], [9.64, 8.935, 16.356], [9.938, 4.128, 19.476], [8.459, 2.768, 18.9], [4.316, 7.886, 19.319], [1.15, 5.405, 22.162], [9.902, 7.993, 23.248], [1.152, 4.031, 23.634], [1.151, 1.588, 23.68], [1.396, 1.666, 15.942], [2.902, 7.994, 23.254], [2.901, 1.272, 21.862], [6.621, 7.34, 18.713], [4.74, 1.276, 17.684], [9.902, 2.738, 23.261], [6.401, 2.738, 23.26], [3.273, 2.36, 18.605], [1.503, 1.173, 17.998], [8.15, 4.031, 23.636], [10.152, 5.116, 17.68], [2.9, 3.995, 21.678], [8.143, 7.756, 15.772], [8.696, 0.349, 16.329], [4.65, 0.156, 22.148], [1.147, 6.844, 23.684], [6.401, 1.272, 21.865], [7.746, 1.064, 17.947], [2.734, 4.072, 19.495], [8.151, 1.589, 23.682], [2.881, 9.222, 19.568], [1.26, 0.145, 20.01], [8.938, 3.234, 14.471], [1.289, 8.044, 19.545], [1.15, 9.284, 23.62], [1.23, 5.584, 16.505], [8.151, 0.159, 22.148], [3.077, 10.386, 17.856], [10.481, 5.473, 14.821], [6.205, 9.098, 19.523], [2.901, 2.738, 23.258], [0.422, 7.646, 13.641], [5.278, 0.834, 13.158], [6.153, 10.202, 17.86], [0.886, 2.834, 18.96], [6.308, 4.863, 17.887], [8.115, 6.286, 17.497], [6.597, 2.957, 14.707], [9.763, 1.165, 14.423], [6.047, 8.018, 11.611], [9.921, 8.933, 11.982], [0.282, 0.261, 11.436], [4.025, 4.494, 12.114], [4.042, 2.107, 15.969], [5.444, 4.613, 13.864], [7.748, 5.146, 15.419], [6.135, 6.62, 14.687], [0.062, 10.262, 17.852], [0.815, 7.481, 16.067]]}, "structure_after_r2SCAN": {"cell_angstrom": [10.5, 10.5, 29.0], "elements": "O O Si O Si O O O O O Si Si O O O O O O O Si O O Si O O O O O Si O O O O Si O Si O Si O O Si O O O Si O O O Si O Si Si Si Si Si O O O O O O O O O Si Si Si Si O Si O Si Hf O O O Hf Hf O O O O O O Hf Hf O O O O O O O O O O O O O O O Hf Hf O O Hf Hf O O Hf Hf O O O Hf O O Hf Hf Hf O Hf O O O O O Hf O O Hf Hf O Hf O O O O Hf Hf O O Hf Hf Y O O O O Y Y Y Li O Li Y O O O Y O O", "tags": "000100110111100000111011001101010000010101100100101111111100111110000000112212212121222121111221222222112111122221221122112121122211211112121112111111111111111111", "positions_angstrom": [[3.497, 2.172, 6.411], [4.709, 10.22, 8.738], [0.591, 2.062, 8.773], [7.592, 2.633, 9.527], [2.102, 1.363, 6.421], [1.678, 7.81, 5.314], [0.986, 1.908, 10.301], [2.808, 4.232, 15.039], [9.574, 1.588, 8.43], [8.88, 0.29, 10.484], [6.705, 3.956, 9.923], [9.182, 5.033, 11.376], [5.498, 3.546, 10.88], [1.025, 2.388, 5.756], [9.637, 4.157, 6.504], [4.038, 8.484, 5.966], [7.383, 0.137, 8.38], [5.687, 0.768, 6.571], [3.149, 9.822, 12.873], [3.844, 7.305, 9.935], [9.974, 6.172, 10.529], [10.448, 8.305, 9.046], [4.828, 1.022, 9.801], [7.697, 4.928, 10.804], [1.365, 6.654, 7.694], [8.922, 6.267, 8.125], [8.176, 8.073, 10.136], [2.253, 7.672, 9.962], [2.509, 8.99, 6.072], [7.399, 9.495, 12.121], [2.26, 10.498, 5.546], [3.713, 1.107, 10.994], [4.19, 7.248, 8.342], [8.236, 1.189, 9.248], [9.948, 6.637, 5.779], [6.011, 10.142, 7.713], [7.526, 5.428, 6.084], [3.806, 0.784, 12.617], [5.747, 3.474, 6.486], [5.286, 7.95, 13.176], [4.978, 2.168, 7.026], [9.064, 5.626, 12.907], [9.948, 3.637, 11.409], [4.911, 2.234, 8.669], [9.001, 5.64, 6.633], [3.369, 5.393, 17.64], [5.216, 6.1, 6.446], [1.629, 1.094, 7.97], [0.882, 2.863, 11.656], [0.963, 3.523, 8.133], [9.402, 4.789, 14.33], [9.35, 7.158, 9.395], [3.862, 8.347, 12.542], [3.178, 2.654, 15.059], [8.714, 9.294, 11.128], [4.386, 8.523, 10.928], [4.344, 6.006, 10.654], [2.049, 3.902, 11.833], [6.573, 4.87, 8.539], [2.074, 9.091, 7.624], [7.698, 1.468, 13.041], [6.215, 0.779, 10.675], [0.69, 1.626, 12.678], [2.696, 7.276, 12.826], [6.709, 0.511, 12.221], [6.244, 4.941, 6.932], [4.938, 7.596, 6.974], [1.471, 7.997, 8.619], [6.199, 8.6, 7.246], [1.042, 6.544, 6.095], [1.518, 5.007, 5.811], [0.704, 3.779, 6.531], [10.762, 9.167, 19.247], [6.541, 2.048, 18.839], [6.974, 6.522, 21.577], [10.474, 3.999, 21.388], [7.159, 3.856, 19.258], [8.723, 5.406, 21.87], [8.719, 9.286, 23.323], [9.828, 8.01, 17.974], [6.973, 3.997, 21.386], [8.758, 5.181, 19.692], [3.473, 6.521, 21.579], [8.64, 10.246, 19.506], [5.223, 5.407, 21.869], [1.722, 0.159, 21.855], [8.726, 6.847, 23.39], [5.432, 6.905, 16.092], [10.472, 1.278, 21.569], [3.317, 2.062, 13.491], [7.076, 1.966, 16.404], [10.773, 9.558, 14.33], [5.208, 4.895, 19.667], [5.22, 9.286, 23.327], [5.223, 6.846, 23.393], [1.68, 5.187, 19.824], [6.97, 9.25, 21.374], [5.221, 4.033, 23.339], [10.473, 6.524, 21.568], [5.221, 1.591, 23.384], [10.473, 9.252, 21.372], [6.974, 7.996, 22.96], [5.365, 6.298, 17.888], [5.196, 10.367, 19.799], [3.473, 9.247, 21.373], [10.168, 8.97, 16.12], [10.51, 4.155, 19.197], [9.023, 2.795, 18.622], [4.888, 7.888, 19.06], [1.722, 5.407, 21.868], [10.473, 7.994, 22.955], [1.724, 4.033, 23.34], [1.722, 1.59, 23.386], [2.044, 1.852, 15.912], [3.473, 7.996, 22.96], [3.472, 1.273, 21.568], [7.166, 7.34, 18.416], [5.308, 1.309, 17.396], [10.473, 2.74, 22.968], [6.972, 2.739, 22.966], [3.858, 2.408, 18.301], [2.068, 1.206, 17.816], [8.721, 4.032, 23.342], [10.718, 5.124, 17.414], [3.471, 3.997, 21.384], [8.74, 7.73, 15.465], [9.122, 0.278, 16.1], [5.221, 0.157, 21.854], [1.718, 6.845, 23.39], [6.972, 1.274, 21.572], [8.292, 1.067, 17.748], [3.284, 4.103, 19.215], [8.722, 1.59, 23.388], [3.465, 9.233, 19.274], [1.843, 0.137, 19.745], [9.253, 3.195, 14.296], [1.864, 8.074, 19.178], [1.721, 9.285, 23.326], [1.748, 5.626, 16.199], [8.722, 0.16, 21.854], [3.646, 10.42, 17.579], [10.843, 5.419, 14.639], [6.754, 9.089, 19.239], [3.472, 2.739, 22.964], [0.653, 7.604, 13.449], [5.349, 0.559, 13.082], [6.685, 10.205, 17.6], [1.48, 2.844, 18.832], [6.825, 4.852, 17.609], [8.659, 6.29, 17.236], [6.823, 3.132, 14.615], [9.706, 1.044, 14.076], [6.198, 8.059, 11.414], [10.072, 8.951, 11.867], [0.616, 0.177, 11.365], [4.083, 4.578, 12.185], [4.677, 2.324, 15.648], [5.742, 4.779, 13.72], [8.115, 5.136, 15.273], [6.592, 6.711, 14.413], [0.574, 10.328, 17.595], [1.304, 7.496, 15.766]]}, "run_times": ["melt and quench of 2 cells with the learned potential PET-MAD, 64 runs (162 atoms): 1,920 to 5,790 s each on 4 vCPUs (AMD EPYC, Intel Xeon).", "r²SCAN relaxation, 128 runs (162 atoms): 92 to 1,271 s each on 16 vCPUs (AMD EPYC, Intel Xeon).", "HSE06 single point, 4 runs (162 atoms): 438 to 804 s each on 16 vCPUs (AMD EPYC, Intel Xeon)."]}